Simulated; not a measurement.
{"formula": "Ga2AlSb3", "space_group": "I-4m2", "property": "spin–orbit splittings at the band edges", "method": {"name": "r²SCAN with spin–orbit coupling", "program": "dft", "known_error": "In our tests on 11 semiconductors with no atom heavier than tellurium, r²SCAN's split-off energies were typically 5% under the measured ones (in Carrier and Wei, arXiv:cond-mat/0403409), while its gaps are usually too narrow, and its spin splittings have had only one test against measurement (Sakano et al., arXiv:1205.3005)."}, "notes": ["The bands, and so the gap, were made self-consistent with spin–orbit coupling, with no atom moved.", "The remaining notes are on the crystal's structure and ground state.", "Without spin–orbit coupling, a narrow gap in r²SCAN+rVV10 of a compound of Sb, Te, Hg or Tl can be too wide as well as too narrow.", "With spin–orbit coupling a gap in r²SCAN+rVV10 is usually too narrow, so it needn't be nearer the real one than the gap without."], "values": {"r²SCAN_gap_without_the_coupling_eV": 0.85, "r²SCAN_gap_with_the_coupling_eV": 0.64, "valence_top_at": "Γ", "conduction_bottom_at": "Γ", "valence_split_off_energy_eV": 0.69, "valence_spin_splitting_meV": 0, "valence_spin_splitting_coefficient_α_eV_Å": "under 0.05", "conduction_spin_splitting_meV": 0, "conduction_spin_splitting_coefficient_α_eV_Å": 0.13}, "structure": {"cell": {"a": 4.33, "c": 18.365}, "sites": [["Ga", "4e", 0, 0, 0.3328], ["Al", "2a", 0, 0, 0], ["Sb", "2c", 0, 0.5, 0.25], ["Sb", "4f", 0, 0.5, 0.5841]], "relaxed_in": "r²SCAN+rVV10", "starting_structure": "a guess, made by putting other elements into another crystal's structure, and relaxing or resizing it with learned potentials"}, "ground_state": {"method": "r²SCAN+rVV10", "program": "dft", "energy_above_hull_meV_per_atom": 3, "magnetic_order": "none"}, "notes_on_the_results": {"notes": ["Without the coupling, the valence edge at Γ has three levels within 11 meV. With it, the second pair of levels there lies 9.6 meV lower than the first, and the third 691 meV lower. That fits one threefold level which the crystal field has split, with a split-off energy of 686 meV, though the levels' orbitals weren't examined.", "Without the coupling, the conduction edge isn't a threefold level that lies clear of the other bands, so it gets no split-off energy.", "Spins at the valence edge: the band's two branches lie within 1 meV of each other. Near Γ they have no splitting that is linear in k, or one with a coefficient under 0.05 eV Å.", "Spins at the conduction edge: the band's two branches lie within 1 meV of each other. Near Γ they part by 2αk, with a linear coefficient α of 0.13 eV Å across [0 0 1] and next to nothing along it. The spins turn the opposite way to k as k goes round the point, in Dresselhaus's pattern. Their component along any one axis makes up at most 50% of their squared length, with each direction of k weighted by its splitting squared."]}, "run_times": {"this_property": ["r²SCAN single point, 2 runs (6 atoms): 5 s (64 k-points) and 7 s (243 k-points) on 4 vCPUs (Intel Xeon).", "r²SCAN single point with band energies, 2 runs (6 atoms, 147 k-points): 8 s (bands at 12 k-points) and 17 s (bands at 92 k-points) on 4 vCPUs (Intel Xeon).", "r²SCAN+SOC single point with band energies (6 atoms, 100 k-points, with a search for the band edges): 41 s on 16 vCPUs (AMD EPYC).", "Together these used 13 vCPU-minutes."]}}